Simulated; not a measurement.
{"property": "adsorption energy", "adsorbate": "MoO2Cl2", "adsorbate_name": "dichlorodioxomolybdenum", "adsorbate_formula": "Cl2MoO2", "surface": "bare wurtzite ZnO(10-10)", "series": ["Adsorption of compounds of Mo on bare wurtzite ZnO(10-10), changing the ligands", "Adsorption of MoO2Cl2 on the bare nonpolar faces of hexagonal semiconductors, changing the compound", "Adsorption of MoO2Cl2 on bare oxides, changing the oxide", "Adsorption of MoO2Cl2 on wurtzite ZnO(10-10), changing how the surface is ended"], "definition": "The energy of the slab with one adsorbate, less those of the relaxed clean slab and the free adsorbate, so that a negative one means binding. It has no zero-point, thermal or spin–orbit term.", "method": "Plane-wave PAW DFT, with a dipole correction and Gaussian smearing of 0.01 eV, extrapolated to none. r²SCAN+rVV10 relaxed the slabs at a cutoff of 570 eV with the Γ point. rev-vdW-DF2, RPBE-D3, HSE06-D3 and ωB97M-V are self-consistent single points on those structures, at 510 eV (570 for ωB97M-V). D3 is the dftd3 library's, with zero damping for RPBE and Becke–Johnson damping for HSE06. The free adsorbate is in a box, at Γ. The DFT code's cutoffs are the middle of a smooth edge, and its single points have its search for lower electronic states. The slab's runs have no spin, and that with the adsorbate was tested for a magnetic state.", "slab": "The slab was cut from the bulk crystal, with 4 bilayers, of which the lowest 2 are held. Its back is bare and relaxed. Its cell has 64 Zn and 64 O, and one adsorbate on one side, which is 0.75 per nm².", "search": "The learned potential PET-MAD with D3 and another learned potential proposed poses from 208 starts and 48 further moves. DFT took a few steps in 13 trials, and went on to relax 5. The search was for the whole molecule, and didn't look for its reactions, whose products may lie much lower. Starts were put in contact, so a barrier may lie between the gas and a structure here.", "known_errors": "Against 25 measured energies of small molecules on bare MgO, TiO₂ and ZnO, r²SCAN+rVV10 passed our check. It missed them by 0.12 eV on average (20% of their mean), always binding too strongly, and changes between like cases by 0.08 eV (23%). The other methods' errors in the energies were 9% in rev-vdW-DF2, 17% in RPBE-D3, 24% in HSE06-D3 and 19% in ωB97M-V. None of those adsorbates had Cl or Mo, so this case counts as unchecked. In 76 adsorptions of molecules on silicon and, less often, its oxide and nitride, mostly weak ones, the mean differences from our values corrected to CCSD(T) were 8% (0.05 eV) for r²SCAN+rVV10, 10% for rev-vdW-DF2, 12% for ωB97M-V, 15% for RPBE-D3 and 17% for HSE06-D3. In 70 random cases, two searches that were at least as thorough as this one differed by over 0.05 eV in five (by up to 1.2 eV, or about 50%), and in a sixth only one of them found a minimum with the molecule whole. So a lower structure is missed in a few per cent or more. In 25 cases, 1.3 to 2 times the area moved the energy by 0.02 eV on average (1%), and 0.19 at most. In 27 cases on nine crystalline faces, a slab half as thick again moved it by 0.01 eV on average (1%) and 0.08 at most, but on rutile TiO₂(110) the thickness moved it by up to 0.3 eV (12%).", "doubts": ["Some of these results are doubtful; see the notes after them."], "adsorption_energy_eV": {"r²SCAN+rVV10": -2.79, "rev-vdW-DF2": -2.37, "RPBE-D3": -2.76, "HSE06-D3": -2.92, "ωB97M-V": -2.78}, "agreement": "The 5 functionals agree on the sign. They span 0.55 eV, or 20% of r²SCAN+rVV10's value.", "lower_product_from_another_start": {"about": "So in r²SCAN+rVV10 the whole adsorbate is at best metastable. The barrier to this wasn't calculated and may be high, and other products may lie lower.", "binding": "It is split into ClMoO2 (bonded to the surface's O and Zn) and Cl (bonded to the surface's Zn). Within the adsorbate 1 Mo–Cl bond opened. Within the slab 2 Zn–O bonds opened and 2 Zn–O bonds formed.", "energy_from_the_same_zero_eV": {"r²SCAN+rVV10": -3.28, "rev-vdW-DF2": -2.7, "RPBE-D3": -2.81, "HSE06-D3": -3.35, "ωB97M-V": -3.34}}, "in_r²SCAN+rVV10": {"geometry": {"about": "A bond here is a distance within 0.4 Å of the sum of two covalent radii, or 0.3 Å with H.", "binding": "Its Mo is bonded to 1 O of the surface; 1 of its Cl is bonded to 1 Zn of the surface; 1 of its O is bonded to 1 Zn of the surface.", "bonds_to_the_surface": {"adsorbate Mo (which had bonds to 2 Cl and 2 O) to surface O (which had bonds to 3 Zn)": {"ang": [1.91], "bond_index_ICOBI": [0.83]}, "adsorbate Cl (which had bonds to 1 Mo) to surface Zn (which had bonds to 3 O)": {"ang": [2.25], "bond_index_ICOBI": [0.29]}, "adsorbate O (which had bonds to 1 Mo) to surface Zn (which had bonds to 3 O)": {"ang": [1.98], "bond_index_ICOBI": [0.17]}}, "height_of_its_lowest_O_over_the_outermost_O_ang": 1.57, "its_most_changed_bonds_free_and_adsorbed_ang": {"Mo–Cl": [[2.249, 2.726], [2.249, 2.273]], "Mo–O": [[1.675, 1.742], [1.675, 1.669]]}, "largest_move_in_the_slab_but_for_H_ang": {"Zn": 0.52}, "shortest_distance_to_its_periodic_images_ang": 6.2}, "parts_of_the_energy_eV": {"straining_the_slab": 1.42, "straining_the_adsorbate": 2.69, "between_its_periodic_images_without_the_slab": 0.0, "joining_the_two_in_those_shapes": -6.9}, "rVV10's_term_within_the_whole_eV": -0.42, "bader_charges_e": {"net_on_the_adsorbate's_atoms": -0.21, "at_its_closest_bonds_before_and_after": {"adsorbate Mo (which had bonds to 2 Cl and 2 O)": [2.46, 2.58], "surface O (which had bonds to 3 Zn)": [-1.25, -1.2], "adsorbate Cl (which had bonds to 1 Mo)": [-0.48, -0.62], "adsorbate O (which had bonds to 1 Mo)": [-0.75, -0.95]}}, "dipole_of_the_free_adsorbate_debye": 1.22, "shift_of_the_vacuum_level_on_adsorption_eV": 0.5, "vibrations": {"about": "Harmonic and unscaled. The slab is fixed but for atoms bonded to the adsorbate (unless 6.5 or more times as heavy as their partner), so some modes are partly the slab's. The zero-point change is with all of it fixed. The adsorbed list has only modes with over 12% of their kinetic energy on the adsorbate, so it may lack the Mo–O stretching against the surface, in which mostly the slab's lighter atom moves. Modes against the surface are rough, and those under 100 cm⁻¹ aren't listed.", "free_per_cm": [1036, 1007, 458, 440, 344, 240, 207, 177, 117], "adsorbed_per_cm": [1028, 894, 632, 436, 423, 381, 377, 330, 307, 270, 236, 224, 203, 194, 180, 160, 155, 129, 108, 101], "change_of_zero_point_energy_on_adsorption_eV": 0.03}, "structure": {"about": "In Å, from the slab's nearest atom, with z along the outward normal.", "cell_ang": [[12.903, 0.0, 0.0], [0.0, 10.392, 0.0], [0.0, 0.0, 30.0]], "adsorbate": ["Mo 0.19 0.57 1.82", "O -1.16 0.12 2.69", "O -0.05 2.26 1.48", "Cl 0.98 -2.04 1.94", "Cl 1.99 0.78 3.19"], "nearest_atoms_of_the_slab": ["O 0.00 0.00 0.00", "Zn -0.02 3.43 -0.12", "Zn 0.01 -2.14 -0.09", "O -1.60 2.63 -1.04", "O 1.54 2.62 -1.05", "Zn 3.12 -1.79 -0.29", "O 1.59 -2.57 -1.13", "Zn 1.65 0.68 -1.07", "Zn -1.68 0.69 -0.99", "O -0.02 5.30 -0.15", "O -3.22 0.05 -0.09", "O 3.13 0.06 -0.08", "Zn 1.61 -4.55 -0.96", "Zn -3.23 3.42 -0.42"]}}, "orbital_levels_from_the_vacuum_eV": {"about": "A thin slab's edges differ from a thick crystal's, and may be those of either face. An empty level within 1.2 eV of the vacuum is left out.", "r²SCAN+rVV10": {"clean_slab_over_the_whole_zone": {"highest_filled": -5.9, "lowest_empty": -4.64}, "free_adsorbate": {"highest_filled": -8.68, "lowest_empty": -4.51}, "with_the_adsorbate_on_the_mesh": {"highest_filled": -6.42, "lowest_empty": -5.13, "shares_of_those_on_the_adsorbate": [0.0, 0.03]}}, "HSE06": {"clean_slab_over_the_whole_zone": {"highest_filled": -6.7, "lowest_empty": -4.16}, "free_adsorbate": {"highest_filled": -9.54, "lowest_empty": -4.26}, "with_the_adsorbate_on_the_mesh": {"highest_filled": -7.24, "lowest_empty": -4.66, "shares_of_those_on_the_adsorbate": [0.0, 0.05]}}}, "notes_on_the_results": {"doubts": ["It counts as whole, but has 1 Mo–Cl bond stretched by over 18%, and so has gone part of the way to a reaction."]}, "runs_below": "They are those on the slab with its adsorbate, and any that ran out of memory. The references' had like inputs, and are left out with their warnings. The first steps were stopped after six on purpose, which the DFT code can call a failure.", "run_times": ["relaxations with a learned potential, and not DFT (133 atoms): 16 s on one shared H100.", "search for poses with the learned potential PET-MAD-S 1.6.0 and D3 (133 atoms): 1,103 s on 16 vCPUs (AMD EPYC).", "r²SCAN+rVV10 first steps from several poses in the DFT code, 4 runs (133 atoms): 205 to 414 s each on 8 vCPUs (AMD EPYC).", "r²SCAN+rVV10 relaxation, 3 runs (133 atoms): 93 to 335 s each on 8 vCPUs (AMD EPYC).", "r²SCAN+rVV10 forces at displaced structures, for vibrations, in the DFT code (133 atoms): 1,720 s on 8 vCPUs (AMD EPYC).", "r²SCAN+rVV10 single point, 2 runs (133 atoms): 247 to 398 s each on 8 vCPUs (AMD EPYC).", "rev-vdW-DF2 and RPBE single points, 2 runs (133 atoms): 59 to 92 s each on 8 vCPUs (AMD EPYC).", "HSE06 single point, 2 runs (133 atoms): 18 to 19 s each on one H200.", "ωB97M-V single point, 2 runs (133 atoms): 22 to 30 s each on one H200."]}